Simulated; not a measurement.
{"step": "SiHI2* → SiI2* + H*", "face": "δ-Ni₂Si(100)", "about": "Part of a network of reactions for the thermal atomic layer deposition of Ni2Si on itself. The slab was cut from the crystal at rev-vdW-DF2's lattice (a = 5.016, b = 3.715, c = 7.040 Å), and is 6.9 Å thick, with its lowest 44% of atoms held and Ni outermost. In rev-vdW-DF2 it had the lowest surface energy, by only 1 to 3%, of 57 endings of 9 low-index faces that aren't polar, each in its smallest cell, at chemical potentials midway between those of the film's equilibria with its two neighbouring solids. In rev-vdW-DF2's tests of this slab with Cl, CO and an adatom, a finer k-mesh than the energies' moved an energy of adsorption by up to 0.007 eV (0.5%), a wider cell (where the site was the same) by 0.009 eV (0.7%), and more held layers by 0.07 eV (5.0%), where the percentages are of those energies' mean size. The film is taken to be this form of the crystal, though it may grow in another, or be amorphous.", "method": "Plane-wave PAW DFT in our DFT code. rev-vdW-DF2 made the structures and vibrations, from starts that learned potentials proposed, and r²SCAN+rVV10, optB88-vdW and RPBE are single points on those structures. optB88-vdW is close kin to rev-vdW-DF2, so their agreement shows little, and RPBE has no dispersion, so it binds large fragments too weakly. A star marks what is adsorbed. Each fragment is alone in its cell on a clean face, where a film that grows is crowded and rough. Energies are electronic, with no zero-point energy unless they say so. The slab is Ni48Si24, with its lowest 32 atoms held, in a cell of 1.05 nm² by 25 Å, with a dipole correction. Its k-mesh is 2×2 shifted for structures and 3×3 for energies, which are extrapolated from a Gaussian smearing of 0.2 eV. Each energy had a search for lower electronic states. rev-vdW-DF2's also tested for a magnet, and the other methods have spin only where it found one. Wavenumbers are with the slab held still, so by the reduced mass the stretch of a bond to one of its atoms is too low, by up to about half where that atom is much the lighter. Reactants and products are each at their lowest found, and apart, from runs that aren't among those timed here. Atoms count as bonded within 1.22 times the sum of their covalent radii plus 0.1 Å, and hollows of different stacking aren't told apart.", "search": "The learned potential PET-MAD began 18 scans and 40 guesses with the bonds half made, and refined the lowest, which it also tried at 24 other places. Another learned potential climbed from 32 copies of the lowest tops. DFT tried 4 of the lowest paths, and a lower one may exist. Moves between sites and conformers are taken to be faster than the step. One calculator jumped between all these structures, which is the likely cause of any warning on its trajectory's energy.", "known_errors": ["Against 15 barriers of small molecules on Ru, Rh, Ir and NiAl, derived from measurements (three are those of functionals that match molecular beams, one of them RPBE), the mean absolute error was 0.41 eV (46% of the mean size) in rev-vdW-DF2, 0.50 (55%) in r²SCAN+rVV10, 0.35 (39%) in optB88-vdW and 0.16 (18%) in RPBE. On average rev-vdW-DF2 put the 7 from the gas 0.56 eV (77%) too low, the 5 splittings on the surface 0.29 eV (31%) too low and the 3 recombinations 0.28 eV (22%) too high. In rev-vdW-DF2, 29 differences between them of over 0.2 eV (0.87 on average) were 58% off, and 86% had the right sign. So rev-vdW-DF2 missed our pass mark (0.2 eV and 25%, with differences under 50% off and 85% right in sign). RPBE met it. Trends between faces are barely tested. No measured case had a halogen, a precursor or a large ligand, or was on Mo or a silicide.", "A random 162 steps were searched again on PET-MAD alone, about three times as hard and from another seed. In rev-vdW-DF2 its top was over 0.1 eV lower (about 14% of a typical barrier) in 24, and that much higher in 11. Only 10 of the lower ones were converged saddles that lead to the products, and those were at most 0.5 eV lower.", "As a test of the program alone, VASP made r²SCAN+rVV10 single points on the same structures for 1099 steps of smaller fragments without spin. Its barriers differed from our DFT code's by a mean 0.004 eV (0.6% of their mean size), and by at most 0.03."], "outcome": "The top is a saddle that was converged on DFT's forces, with a negative curvature along its mode. DFT relaxations from its two sides gave the structures before and after it. Those could stop at 0.05 eV/Å, so either may be a shelf and no true minimum.", "top_above_the_reactants_eV": {"rev-vdW-DF2": 0.39, "r²SCAN+rVV10": 0.54, "optB88-vdW": 0.37, "RPBE": 0.29, "range": "0.25 eV, 63% of their mean size (0.17 eV without RPBE)"}, "reaction_energy_eV": {"rev-vdW-DF2": -0.02, "r²SCAN+rVV10": 0.22, "optB88-vdW": 0.0, "RPBE": 0.16, "range": "0.24 eV, of values near zero (0.24 eV without RPBE)", "signs": "too near zero to tell"}, "rates": {"about": "By transition-state theory, at kT/h over the highest in free energy of the top and the two sides, with no tunnelling, diffusion or count of equivalent paths. Where two fragments meet, a constant is per site, and is to be multiplied by both coverages. The adsorbate's atoms vibrate harmonically on a rigid slab, with imaginary modes and those under 50 cm⁻¹ raised to that, which understates the entropy of what is loosely bound.", "°C": [200, 300, 400], "forward": {"rev-vdW-DF2_zero_point_change_to_the_top_eV": -0.07, "rev-vdW-DF2_prefactor_over_the_top_at_300_°C_per_s": "1.2e+13", "log10_rate_constant_per_s": {"rev-vdW-DF2": [9.6, 10.2, 10.7], "r²SCAN+rVV10": [7.9, 8.9, 9.6], "optB88-vdW": [9.8, 10.4, 10.9], "RPBE": [10.6, 11.1, 11.4], "range": [2.7, 2.2, 1.8], "range_without_RPBE": [1.9, 1.5, 1.3]}}, "backward": {"rev-vdW-DF2_zero_point_change_to_the_top_eV": -0.01, "rev-vdW-DF2_prefactor_over_the_top_at_300_°C_per_s": "5.1e+12", "log10_rate_constant_per_s": {"rev-vdW-DF2": [8.4, 9.2, 9.8], "r²SCAN+rVV10": [9.4, 10.0, 10.4], "optB88-vdW": [8.9, 9.6, 10.1], "RPBE": [11.4, 11.7, 11.9], "range": [3.0, 2.5, 2.1], "range_without_RPBE": [1.0, 0.8, 0.6]}}}, "in_rev-vdW-DF2": {"apart": {"SiHI2*": "I to 1 Ni (×2); Si to 3 Ni", "H*": "H to 2 Ni", "SiI2*": "I to 2 Ni (×2); Si to 2 Ni and 1 Si"}, "along_the_path": {"before": {"eV_against_the_top_on_the_structures_mesh": -0.23, "parting_Si2–H3_Å": 1.69, "bonded": "I to 2 Ni; Si to 2 Ni; H to 1 Ni"}, "top": {"eV_against_the_top_on_the_structures_mesh": 0.0, "parting_Si2–H3_Å": 2.63, "bonded": "I to 2 Ni; Si to 2 Ni; H to 1 Ni"}, "after": {"eV_against_the_top_on_the_structures_mesh": -0.03, "parting_Si2–H3_Å": 3.0, "bonded": "I to 2 Ni; Si to 2 Ni; H to 1 Ni and 1 Si"}}, "at_the_top": {"bonds_to_the_slab_Å": {"I1–Ni(s)": [2.59, 2.67], "Si2–Ni(s)": [2.2, 2.21], "H3–Ni(s)": [1.5]}, "own_bonds_Å": {"I1–Si2": 2.74, "Si2–I4": 2.47}, "bader_charge_e": 0.06, "bader_charges_e": {"I1": -0.23, "Si2": 0.9, "H3": -0.17, "I4": -0.44}, "work_function_eV": {"clean": 4.95, "with_it": 4.86}, "d_band_centre_of_the_bonded_atoms_when_clean_eV": -1.48, "largest_move_of_a_slab_atom_Å": 0.48, "wavenumbers_cm-1": "346i 22 30 52 67 96 107 221 230 337 431 1822", "structure_Å": "I1 0.00 0.00 2.03; Si2 -1.96 1.84 1.48; H3 -4.00 0.20 1.20; I4 -2.34 2.90 3.68; Ni(s) 0.99 0.32 -0.43; Ni(s) -0.75 -1.49 0.04; Ni(s) -1.69 2.81 -0.49; Ni(s) -3.42 0.99 0.06"}}, "doubts": ["Some of these results are doubtful; see the notes after them."], "notes_on_the_results": {"doubts": ["SiI2* is 0.12 eV higher in rev-vdW-DF2 in the lowest pose found with no bond past the usual limit."]}, "run_times": ["a search for a fragment's poses with the learned potential PET-MAD (76 atoms): 546 s on 16 vCPUs (AMD EPYC).", "a search for a step's saddles with the learned potential PET-MAD (76 atoms): 648 s on 16 vCPUs (AMD EPYC).", "rev-vdW-DF2 search for a saddle and its ends in our DFT code, with the learned potential PET-MAD choosing the steps, 2 runs (76 atoms): 648 to 789 s each on 16 vCPUs (Intel Xeon).", "rev-vdW-DF2 relaxation of a slab in our DFT code (72 atoms): 23 s on 16 vCPUs (AMD EPYC).", "rev-vdW-DF2 single point on a slab in our DFT code, with a search for lower electronic states, 3 runs (72 to 76 atoms): 17 to 344 s each on 16 vCPUs (AMD EPYC).", "r²SCAN+rVV10 single point on a slab in our DFT code, with a search for lower electronic states, 2 runs (72 to 76 atoms): 100 to 320 s each on 16 vCPUs (AMD EPYC, Intel Xeon).", "optB88-vdW single point on a slab in our DFT code, with a search for lower electronic states, 2 runs (72 to 76 atoms): 37 to 40 s each on 16 vCPUs (AMD EPYC).", "RPBE single point on a slab in our DFT code, with a search for lower electronic states, 2 runs (72 to 76 atoms): 30 to 124 s each on 16 vCPUs (AMD EPYC, Intel Xeon).", "searches for saddles and their ends with a learned potential, and not DFT (76 atoms): 6 s on one shared H100.", "rev-vdW-DF2 force constants of an adsorbate by finite differences in our DFT code (76 atoms): 667 s on 16 vCPUs (Intel Xeon)."]}